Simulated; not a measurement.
{"material": "amorphous SiO₂/largely crystalline HfO₂ with an oxide layer of 75% Ge and 25% Sc", "family": "dipole layers between amorphous silica and largely crystalline hafnia", "design": {"dopant": "Ge", "codopant": "Sc", "share": 25}, "added_cations_1e14_per_cm2": {"Ge": 5.44, "Sc": 1.81}, "method": "Learned potentials made this structure. NEP89 quenched the two films, and PET-MAD relaxed them, and then, with every mass set to 25 u, melted the middle of the stack at 5000 K, held it at 3200 K for 4.5 ps, cooled it to 1400 K in 9 ps and then to 100 K, and relaxed it. r²SCAN at 500 eV (PAW, Γ point, dipole correction) then relaxed it for up to 12 steps, towards 0.12 eV/Å. Atoms tagged 0 stayed where the potentials put them, and those tagged 2 moved as one body. The undoped stacks' and crystalline oxides' values were calculated beforehand in the DFT code, with the same PAW files. A threshold shift is the vacuum step of a blank, which is the same stack with a layer of HfO₂, less this stack's.", "check_against_measurements": "This method missed its check: for six elements, differences between mean shifts were 0.32 V off, where 0.25 was allowed and predicting no change gives 0.44. That supports a large change's direction, and not its size. The other quantities are unchecked. No measured shift was compared for Ge. Measured with Sc alone, in other stacks: −0.05 V for a whole film of its oxide, with fixed charge taken out (Adachi et al., ECS Transactions 11(4), 157, 2007).", "limits": "There is no silicon channel, gate metal or fixed charge, and the layer was put at the interface by hand. The potentials have no explicit long-range electrostatics. PET-MAD's energies favour large dipoles more than r²SCAN's do, so it probably exaggerates differences between layers. The slab's free faces can set its gap. The melt's height is fixed by an assumed volume for each oxide, which the added thickness mostly repeats.", "note": "This is one small glass. Its step scatters from glass to glass by 0.6 to 1.2 V, depending on the layer, so only the mean of many is a prediction. A state's shares are as the DFT code divides it among the atoms, and another division would give other shares.", "zero_of_the_shifts": "The blank only adds HfO₂ to HfO₂, which should shift nothing, yet its vacuum step lies 0.26 ± 0.05 V from that of the stack with no layer, for an unknown cause. So the zero of these shifts is unsure by about that much, and those from the blank were mostly more negative than the measured ones. This layer's mean shift is negative from the blank and positive from the stack with no layer, so the calculation doesn't show which way it moves a threshold.", "threshold_shift_of_all_cells_V": {"mean": -0.176, "standard_error": 0.079, "cells": 125, "mean_from_the_stack_with_no_layer": 0.093}, "left_out_of_the_mean_because": "the gap was under 0.2 eV", "r2SCAN": {"vacuum_step_hafnia_less_silica_eV": -2.923, "slab_gap_eV": 0.09, "highest_filled_state_shares": {"Si": 0.04, "O": 0.93, "Hf": 0.01, "Ge": 0.01, "Sc": 0.01}, "lowest_empty_state_shares": {"Si": 0.02, "O": 0.55, "Hf": 0.12, "Ge": 0.16, "Sc": 0.14}, "threshold_shift_V": 1.318, "largest_force_left_eV_per_angstrom": 0.069, "dopants": {"Ge": {"effective_coordination_number": 4.1, "oxygen_bond_angstrom": 1.771, "share_of_its_oxygens_on_Si": 0.24, "share_of_its_oxygens_on_Hf": 0.62}, "Sc": {"effective_coordination_number": 3.1, "oxygen_bond_angstrom": 2.031, "share_of_its_oxygens_on_Si": 0.71, "share_of_its_oxygens_on_Hf": 0.29}}, "Si_O_Si_bridges": 42, "oxygens_on_one_Si": 12, "O_O_bonds": 0}, "structure_from_the_learned_potentials": {"cell_angstrom": [10.5, 10.5, 29.0], "elements": "Si Si O O Si O O Si O Si Si Si O O O O Si Si O O O O Si O O O O O Si O Si O O O O O Si O Si O Si O O O O O O O O O Si O Si Si Si Si O Si O O O O O Si Si O O O O O O Si O Hf O Hf O O O O O O O O O Hf O Hf Hf O O O O O O Hf Hf O Hf Hf O O O O O O Hf Hf O Hf Hf Hf O O Hf O Hf O O Hf O Hf O O Hf Hf O Hf O O O O O O Hf O O O O Hf O Hf O O O O Ge O O Sc O O Ge Sc Ge O O O Ge O O O O O Ge Ge O", "tags": "01100001000110100010110101011010010101101011100000010111000111101101010122212111112121121221121211112112222111212221222222221211222111221122111111111111111111111111111", "positions_angstrom": [[4.136, 7.156, 6.261], [7.355, 0.708, 11.466], [7.836, 4.519, 10.814], [8.192, 3.64, 8.579], [0.783, 10.255, 5.913], [3.46, 0.611, 8.945], [5.888, 6.121, 8.48], [5.807, 7.501, 11.532], [10.328, 5.417, 7.858], [1.398, 2.364, 6.407], [1.23, 7.497, 5.832], [6.695, 4.617, 11.94], [8.513, 10.021, 11.108], [1.045, 3.868, 5.983], [3.162, 4.717, 11.694], [9.166, 0.664, 8.778], [3.33, 0.616, 7.338], [4.938, 7.411, 8.876], [7.253, 7.836, 10.835], [4.761, 0.127, 6.798], [4.907, 0.481, 13.649], [9.237, 5.959, 14.469], [5.347, 4.935, 7.458], [3.33, 10.202, 11.492], [4.253, 4.158, 8.367], [5.219, 8.556, 12.608], [7.31, 9.97, 7.014], [0.898, 6.529, 10.089], [8.718, 8.435, 10.519], [4.71, 5.647, 6.142], [8.417, 3.212, 10.062], [0.608, 2.029, 7.788], [0.932, 1.259, 5.278], [9.975, 2.736, 10.186], [3.703, 7.352, 7.82], [5.568, 3.496, 11.659], [5.804, 9.42, 7.082], [3.253, 2.217, 11.083], [9.149, 4.843, 13.323], [8.168, 1.87, 6.633], [0.019, 1.528, 9.218], [9.794, 10.191, 6.509], [7.677, 1.067, 13.02], [5.876, 0.132, 11.225], [1.731, 4.506, 14.15], [0.265, 6.257, 5.389], [1.03, 7.616, 7.462], [5.348, 8.243, 6.014], [2.071, 10.156, 6.931], [5.714, 8.797, 8.586], [7.937, 3.423, 7.006], [7.512, 1.954, 10.492], [8.584, 0.428, 7.256], [2.8, 0.815, 10.4], [3.977, 3.328, 11.978], [0.29, 6.765, 11.588], [6.418, 3.913, 6.829], [10.377, 4.962, 6.296], [2.784, 7.264, 5.404], [4.614, 7.389, 10.442], [1.562, 6.958, 12.573], [9.977, 3.494, 13.554], [1.165, 0.773, 10.125], [0.256, 6.779, 8.627], [4.762, 10.102, 12.303], [9.849, 8.12, 11.707], [2.973, 2.084, 6.708], [9.417, 7.811, 9.175], [0.846, 8.879, 5.062], [9.842, 5.542, 12.012], [8.918, 4.305, 6.051], [7.73, 9.322, 15.917], [3.653, 0.219, 23.874], [10.273, 7.217, 22.41], [6.139, 1.967, 22.11], [6.378, 3.683, 17.496], [6.137, 5.466, 22.118], [6.028, 6.051, 12.175], [7.837, 9.153, 14.333], [7.315, 3.062, 19.078], [4.377, 3.651, 20.189], [1.883, 2.941, 16.092], [0.888, 8.965, 22.118], [6.453, 10.25, 16.408], [0.885, 5.468, 22.124], [0.553, 3.8, 18.326], [4.898, 0.227, 20.342], [2.36, 1.968, 23.502], [6.301, 7.034, 17.871], [8.901, 3.716, 23.879], [8.862, 1.972, 21.915], [5.297, 9.03, 18.381], [10.022, 0.325, 20.231], [3.615, 1.974, 21.918], [10.434, 9.004, 18.523], [10.272, 3.717, 22.407], [0.777, 7.099, 18.693], [10.108, 3.42, 20.058], [8.714, 1.971, 19.848], [3.7, 1.796, 19.735], [6.138, 8.966, 22.115], [7.541, 2.352, 16.163], [3.106, 5.598, 16.531], [3.613, 8.965, 21.922], [3.651, 3.716, 23.877], [8.859, 5.466, 21.922], [2.359, 5.466, 23.507], [3.745, 5.527, 19.724], [10.212, 7.371, 20.339], [3.896, 8.937, 19.849], [2.359, 8.965, 23.506], [9.206, 6.124, 16.407], [8.902, 0.219, 23.869], [8.9, 7.217, 23.88], [7.608, 8.965, 23.503], [9.996, 5.625, 18.233], [10.276, 0.217, 22.402], [6.46, 3.716, 23.928], [3.61, 5.466, 21.92], [7.61, 1.968, 23.499], [3.65, 7.216, 23.875], [5.026, 0.217, 22.404], [6.462, 0.219, 23.928], [1.21, 3.715, 23.934], [8.889, 8.92, 19.837], [7.608, 5.465, 23.505], [2.704, 8.259, 15.152], [3.398, 3.972, 15.369], [1.213, 0.218, 23.928], [1.21, 7.219, 23.938], [6.46, 7.217, 23.931], [1.501, 10.165, 16.751], [5.231, 5.301, 18.314], [7.609, 0.169, 19.111], [5.022, 3.716, 22.403], [8.862, 8.963, 21.92], [1.874, 5.12, 19.08], [4.87, 7.153, 20.291], [0.888, 1.969, 22.115], [5.023, 7.215, 22.404], [5.271, 7.411, 16.179], [0.899, 0.325, 18.492], [7.541, 7.674, 19.271], [1.93, 2.252, 18.8], [9.858, 1.853, 17.954], [0.262, 9.284, 14.265], [0.45, 3.277, 15.008], [2.503, 10.411, 19.571], [7.401, 5.36, 17.031], [9.242, 9.892, 13.285], [2.708, 7.526, 19.017], [10.262, 1.599, 15.135], [2.533, 5.614, 13.024], [5.979, 1.908, 14.349], [1.126, 8.839, 15.679], [10.133, 4.145, 16.345], [8.973, 10.248, 16.472], [7.902, 7.858, 16.634], [3.736, 6.959, 15.612], [5.174, 3.207, 15.898], [7.57, 4.325, 13.286], [0.416, 7.412, 16.548], [3.899, 5.928, 14.106], [4.074, 3.044, 13.592], [9.048, 1.496, 16.364], [6.097, 0.103, 18.15], [5.119, 1.591, 18.171]]}, "structure_after_r2SCAN": {"cell_angstrom": [10.5, 10.5, 29.0], "elements": "Si Si O O Si O O Si O Si Si Si O O O O Si Si O O O O Si O O O O O Si O Si O O O O O Si O Si O Si O O O O O O O O O Si O Si Si Si Si O Si O O O O O Si Si O O O O O O Si O Hf O Hf O O O O O O O O O Hf O Hf Hf O O O O O O Hf Hf O Hf Hf O O O O O O Hf Hf O Hf Hf Hf O O Hf O Hf O O Hf O Hf O O Hf Hf O Hf O O O O O O Hf O O O O Hf O Hf O O O O Ge O O Sc O O Ge Sc Ge O O O Ge O O O O O Ge Ge O", "tags": "01100001000110100010110101011010010101101011100000010111000111101101010122212111112121121221121211112112222111212221222222221211222111221122111111111111111111111111111", "positions_angstrom": [[4.136, 7.156, 6.261], [7.404, 0.548, 11.491], [7.812, 4.4, 10.831], [8.192, 3.64, 8.579], [0.783, 10.255, 5.913], [3.46, 0.611, 8.945], [5.888, 6.121, 8.48], [5.803, 7.334, 11.527], [10.328, 5.417, 7.858], [1.398, 2.364, 6.407], [1.23, 7.497, 5.832], [6.698, 4.464, 11.973], [8.557, 9.852, 11.15], [1.045, 3.868, 5.983], [3.159, 4.507, 11.766], [9.166, 0.664, 8.778], [3.33, 0.616, 7.338], [4.938, 7.411, 8.876], [7.265, 7.668, 10.863], [4.761, 0.127, 6.798], [4.877, 0.272, 13.613], [9.418, 5.611, 14.509], [5.347, 4.935, 7.458], [3.346, 10.023, 11.42], [4.253, 4.158, 8.367], [5.247, 8.399, 12.612], [7.31, 9.97, 7.014], [0.897, 6.465, 10.093], [8.721, 8.277, 10.562], [4.71, 5.647, 6.142], [8.42, 3.124, 10.042], [0.608, 2.029, 7.788], [0.932, 1.259, 5.278], [9.992, 2.7, 10.178], [3.703, 7.352, 7.82], [5.598, 3.293, 11.782], [5.804, 9.42, 7.082], [3.261, 2.03, 11.165], [9.221, 4.565, 13.307], [8.168, 1.87, 6.633], [0.039, 1.499, 9.206], [9.794, 10.191, 6.509], [7.663, 0.821, 13.079], [5.92, -0.012, 11.217], [1.725, 4.165, 14.247], [0.265, 6.257, 5.389], [1.03, 7.616, 7.462], [5.348, 8.243, 6.014], [2.071, 10.156, 6.931], [5.714, 8.797, 8.586], [7.937, 3.423, 7.006], [7.595, 1.837, 10.579], [8.584, 0.428, 7.256], [2.792, 0.692, 10.389], [3.996, 3.136, 12.03], [0.31, 6.547, 11.604], [6.418, 3.913, 6.829], [10.377, 4.962, 6.296], [2.784, 7.264, 5.404], [4.611, 7.336, 10.442], [1.549, 6.679, 12.651], [9.968, 3.163, 13.535], [1.158, 0.695, 10.117], [0.256, 6.779, 8.627], [4.771, 9.92, 12.242], [9.82, 7.874, 11.764], [2.973, 2.084, 6.708], [9.433, 7.767, 9.193], [0.846, 8.879, 5.062], [9.915, 5.27, 12.003], [8.918, 4.305, 6.051], [7.835, 8.846, 15.913], [3.834, -0.363, 23.905], [10.453, 6.635, 22.442], [6.32, 1.386, 22.142], [6.535, 3.16, 17.502], [6.317, 4.885, 22.149], [5.983, 5.88, 12.183], [7.901, 8.76, 14.318], [7.475, 2.51, 19.087], [4.549, 3.082, 20.226], [1.873, 2.621, 16.209], [1.068, 8.384, 22.15], [6.577, 9.73, 16.478], [1.066, 4.886, 22.155], [0.719, 3.264, 18.285], [5.071, -0.337, 20.383], [2.54, 1.386, 23.534], [6.443, 6.497, 17.897], [9.082, 3.134, 23.91], [9.043, 1.391, 21.946], [5.479, 8.482, 18.449], [10.197, -0.225, 20.269], [3.796, 1.392, 21.95], [10.608, 8.464, 18.555], [10.453, 3.135, 22.439], [0.97, 6.561, 18.692], [10.29, 2.855, 20.064], [8.883, 1.439, 19.866], [3.863, 1.235, 19.758], [6.318, 8.384, 22.146], [7.656, 1.877, 16.196], [3.164, 5.225, 16.627], [3.794, 8.383, 21.953], [3.831, 3.135, 23.908], [9.04, 4.884, 21.954], [2.539, 4.884, 23.538], [3.908, 4.962, 19.75], [10.422, 6.816, 20.365], [4.069, 8.371, 19.887], [2.539, 8.384, 23.537], [9.331, 5.66, 16.441], [9.082, -0.362, 23.9], [9.08, 6.635, 23.912], [7.788, 8.384, 23.534], [10.201, 5.107, 18.234], [10.456, -0.364, 22.433], [6.641, 3.134, 23.96], [3.791, 4.884, 21.952], [7.79, 1.386, 23.53], [3.83, 6.634, 23.907], [5.206, -0.364, 22.436], [6.643, -0.363, 23.96], [1.391, 3.134, 23.966], [9.086, 8.359, 19.862], [7.788, 4.884, 23.537], [2.822, 7.902, 15.244], [3.436, 3.601, 15.456], [1.393, -0.364, 23.96], [1.39, 6.637, 23.97], [6.64, 6.636, 23.962], [1.547, 9.745, 16.76], [5.37, 4.761, 18.338], [7.788, -0.383, 19.158], [5.202, 3.135, 22.434], [9.042, 8.381, 21.952], [2.043, 4.547, 19.11], [5.052, 6.582, 20.33], [1.068, 1.387, 22.146], [5.203, 6.633, 22.436], [5.387, 6.918, 16.242], [1.058, -0.186, 18.546], [7.76, 7.119, 19.243], [2.092, 1.701, 18.838], [10.001, 1.323, 17.955], [0.321, 8.863, 14.286], [0.466, 2.909, 14.981], [2.69, 9.843, 19.57], [7.542, 4.861, 17.069], [9.313, 9.582, 13.34], [2.899, 6.952, 19.067], [10.342, 1.196, 15.06], [2.498, 5.32, 13.123], [6.0, 1.642, 14.278], [1.193, 8.411, 15.69], [10.092, 3.648, 16.35], [9.099, 9.779, 16.417], [8.021, 7.378, 16.614], [3.816, 6.572, 15.694], [5.218, 2.791, 15.963], [7.61, 4.183, 13.301], [0.549, 6.951, 16.563], [3.896, 5.559, 14.194], [4.06, 2.803, 13.644], [9.182, 1.03, 16.35], [6.268, -0.439, 18.203], [5.27, 1.036, 18.217]]}, "run_times": ["melt and quench of 2 cells with the learned potential PET-MAD, 64 runs (167 atoms): 2,068 to 11,118 s each on 4 vCPUs (AMD EPYC, Intel Xeon).", "r²SCAN relaxation, 128 runs (167 atoms): 99 to 1,210 s each on 16 vCPUs (AMD EPYC, Intel Xeon).", "HSE06 single point, 4 runs (167 atoms): 429 to 736 s each on 16 vCPUs (AMD EPYC)."]}